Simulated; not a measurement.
{"formula": "ThOTe", "space_group": "P4/nmm", "property": "formation and cohesive energy", "units": {"formation energy": "eV per atom", "cohesive energy": "eV per atom"}, "notes": ["The measured volume is a single paper's, mostly at room temperature, and other papers' can differ from it by 1 or 2%.", "These energies are for 0 K, without zero-point motion, and without spin–orbit coupling unless their method names it.", "The starting structure is a measured one from the Crystallography Open Database, with 6 atoms in the primitive cell.", "A method without structure_from relaxed the crystal itself. Its time sums all of its runs on this crystal, with any search of magnetic orders. A method with structure_from starts from that ground state, whose runs its time leaves out, and so does one with relaxed_again_from, which then relaxes the crystal by its own method. Runs on elements and free atoms, which many crystals share, are mostly left out too. Machines differ, so like runs' times can differ severalfold. K-points are counted before symmetry."], "caution": "Some of these results are doubtful; see the notes after them.", "calculated": {"the local density approximation": [{"method": "LDA", "program": "our DFT code", "notes": ["Its PAW files were made for PBE, and in tests two programs' LDA formation energies typically differed by 0.01 eV per atom, and by 0.02 in oxides."], "values": {"formation energy": -2.836}, "volume_above_measured_percent": -4.0, "vCPU_hours": 0.21, "longest_run": "Our DFT code, LDA relaxation (6 atoms, 294 k-points, 5 steps): 20 s on 4 vCPUs (AMD EPYC)"}], "GGAs": [{"method": "BLYP", "program": "our DFT code", "caution": "Some of these results are doubtful; see the notes after them.", "values": {"formation energy": -2.738}, "volume_above_measured_percent": 95.8, "vCPU_hours": 0.25, "longest_run": "Our DFT code, BLYP relaxation (6 atoms, 128 k-points, 31 steps): 81 s on 4 vCPUs (AMD EPYC)"}, {"method": "PBE", "program": "VASP 6.6.1", "values": {"formation energy": -2.607}, "volume_above_measured_percent": 2.6}, {"method": "PBE", "program": "our DFT code", "values": {"formation energy": -2.609}, "volume_above_measured_percent": 2.5, "vCPU_hours": 0.14, "longest_run": "Our DFT code, PBE relaxation (6 atoms, 128 k-points, 9 steps): 31 s on 4 vCPUs (AMD EPYC)"}, {"method": "PBEsol", "program": "our DFT code", "values": {"formation energy": -2.673}, "volume_above_measured_percent": -2.1, "vCPU_hours": 0.15, "longest_run": "Our DFT code, PBEsol single point (6 atoms, 720 k-points): 17 s on 4 vCPUs (AMD EPYC)"}, {"method": "PBEsol", "program": "VASP 6.6.1", "values": {"formation energy": -2.673}, "volume_above_measured_percent": -2.0}, {"method": "revPBE", "program": "our DFT code", "caution": "Some of these results are doubtful; see the notes after them.", "values": {"formation energy": -2.54}, "volume_above_measured_percent": 56.8, "vCPU_hours": 0.18, "longest_run": "Our DFT code, revPBE relaxation (6 atoms, 128 k-points, 18 steps): 33 s on 4 vCPUs (AMD EPYC)"}, {"method": "RPBE", "program": "our DFT code", "caution": "Some of these results are doubtful; see the notes after them.", "values": {"formation energy": -2.528}, "volume_above_measured_percent": 46.6, "vCPU_hours": 0.16, "longest_run": "Our DFT code, RPBE relaxation (6 atoms, 128 k-points, 14 steps): 23 s on 4 vCPUs (AMD EPYC)"}], "GGAs with dispersion forces": [{"method": "BEEF-vdW", "program": "VASP 6.6.1", "caution": "Some of these results are doubtful; see the notes after them.", "values": {"formation energy": -2.638}, "volume_above_measured_percent": 14.6}, {"method": "optB86b-vdW", "program": "VASP 6.6.1", "values": {"formation energy": -2.751}, "volume_above_measured_percent": 0.5}, {"method": "optB88-vdW", "program": "VASP 6.6.1", "values": {"formation energy": -2.807}, "volume_above_measured_percent": 2.4}, {"method": "rev-vdW-DF2", "program": "VASP 6.6.1", "values": {"formation energy": -2.744}, "volume_above_measured_percent": 0.6}, {"method": "rVV10", "program": "VASP 6.6.1", "values": {"formation energy": -2.722}, "volume_above_measured_percent": 5.5}, {"method": "vdW-DF-cx", "program": "VASP 6.6.1", "values": {"formation energy": -2.72}, "volume_above_measured_percent": -1.0}, {"method": "vdW-DF2", "program": "VASP 6.6.1", "caution": "Some of these results are doubtful; see the notes after them.", "values": {"formation energy": -2.828}, "volume_above_measured_percent": 24.0}, {"method": "vdW-DF3-opt2", "program": "VASP 6.6.1", "values": {"formation energy": -2.766}, "volume_above_measured_percent": 0.2}], "meta-GGAs": [{"method": "LAK", "program": "VASP 6.6.1", "caution": "Some of these results are doubtful; see the notes after them.", "values": {"formation energy": -2.886}, "volume_above_measured_percent": 21.1}, {"method": "MS2", "program": "VASP 6.6.1", "values": {"formation energy": -2.68}, "volume_above_measured_percent": -1.5}, {"method": "revTPSS", "program": "VASP 6.6.1", "notes": ["In our tests this functional took one or more elements, which it isn't run on, to energies that seem too low by over 0.1 eV per atom. A compound could do the same."], "values": {"formation energy": -2.696}, "volume_above_measured_percent": 0.0}, {"method": "r²SCAN", "program": "our DFT code", "caution": "Some of these results are doubtful; see the notes after them.", "values": {"formation energy": -2.898, "cohesive energy": 6.58}, "volume_above_measured_percent": 13.7, "vCPU_hours": 0.094, "longest_run": "Our DFT code, r²SCAN relaxation (6 atoms, 294 k-points, 3 steps): 15 s on 4 vCPUs (Intel Xeon 6975P-C)"}, {"method": "r²SCAN", "program": "VASP 6.6.1", "caution": "Some of these results are doubtful; see the notes after them.", "values": {"formation energy": -2.901, "cohesive energy": 6.57}, "volume_above_measured_percent": 13.6}, {"method": "r²SCAN+D4", "program": "our DFT code", "values": {"formation energy": -2.929}, "volume_above_measured_percent": 1.7, "vCPU_hours": 0.16, "longest_run": "Our DFT code, r²SCAN+D4 relaxation (6 atoms, 128 k-points, 9 steps): 25 s on 4 vCPUs (AMD EPYC)"}, {"method": "r²SCAN+rVV10", "program": "our DFT code", "values": {"formation energy": -2.934, "cohesive energy": 6.84}, "volume_above_measured_percent": 1.1, "vCPU_hours": 0.13, "longest_run": "Our DFT code, r²SCAN+rVV10 relaxation (6 atoms, 128 k-points, 8 steps): 17 s on 4 vCPUs (Intel Xeon Platinum 8488C)"}, {"method": "SCAN", "program": "VASP 6.6.1", "values": {"formation energy": -2.83}, "volume_above_measured_percent": 1.3}, {"method": "r²SCAN+rVV10, corrected for spin–orbit coupling", "program": "our DFT code", "structure_from": "r²SCAN+rVV10", "spin_orbit_shift_from": {"formation energy": "r²SCAN+rVV10+SOC in our DFT code"}, "values": {"formation energy": -2.929}, "vCPU_hours": 0.068, "longest_run": "Our DFT code, r²SCAN+rVV10+SOC single point with band energies (6 atoms, 100 k-points, bands at 11 k-points): 25 s on 4 vCPUs (AMD EPYC)"}, {"method": "r²SCAN, corrected for spin–orbit coupling", "program": "our DFT code", "structure_from": "r²SCAN", "spin_orbit_shift_from": {"formation energy": "r²SCAN+SOC in our DFT code"}, "caution": "Some of these results are doubtful; see the notes after them.", "values": {"formation energy": -2.896}, "vCPU_hours": 0.022, "longest_run": "Our DFT code, r²SCAN+SOC single point with band energies (6 atoms, 75 k-points, with a search for the band edges over many further k-points): 12 s on 4 vCPUs (Intel Xeon 6975P-C)"}], "hybrid functionals": [{"method": "B3LYP", "program": "our DFT code", "caution": "Some of these results are doubtful; see the notes after them.", "values": {"formation energy": -2.938}, "volume_above_measured_percent": 81.0, "vCPU_hours": 1.4, "longest_run": "Our DFT code, B3LYP relaxation (6 atoms, 75 k-points, 22 steps): 3.9 min on 16 vCPUs (AMD EPYC)"}, {"method": "HSE06", "program": "our DFT code", "caution": "Some of these results are doubtful; see the notes after them.", "values": {"formation energy": -2.81}, "volume_above_measured_percent": 13.9, "vCPU_hours": 0.38, "longest_run": "Our DFT code, HSE06 single point (6 atoms, 147 k-points): 27 s on 16 vCPUs (Intel Xeon)"}, {"method": "HSE06", "program": "VASP 6.6.1", "caution": "Some of these results are doubtful; see the notes after them.", "values": {"formation energy": -2.816}, "volume_above_measured_percent": 12.0}, {"method": "HSE06+D3", "program": "our DFT code", "values": {"formation energy": -2.894}, "volume_above_measured_percent": -4.0, "vCPU_hours": 0.41, "longest_run": "Our DFT code, HSE06+D3 relaxation (6 atoms, 64 k-points, 6 steps): 31 s on 16 vCPUs (AMD EPYC)"}, {"method": "HSEsol", "program": "our DFT code", "values": {"formation energy": -2.874}, "volume_above_measured_percent": -2.2, "vCPU_hours": 2.7, "longest_run": "Our DFT code, HSEsol relaxation (6 atoms, 75 k-points, 14 steps): 5.9 min on 16 vCPUs (Intel Xeon)"}, {"method": "PBE0", "program": "our DFT code", "caution": "Some of these results are doubtful; see the notes after them.", "values": {"formation energy": -2.853}, "volume_above_measured_percent": 13.4, "vCPU_hours": 0.5, "longest_run": "Our DFT code, PBE0 relaxation (6 atoms, 75 k-points, 7 steps): 74 s on 16 vCPUs (Intel Xeon)"}, {"method": "r²SCAN0", "program": "our DFT code", "caution": "Some of these results are doubtful; see the notes after them.", "values": {"formation energy": -3.036}, "volume_above_measured_percent": 13.0, "vCPU_hours": 0.42, "longest_run": "Our DFT code, r²SCAN0 relaxation (6 atoms, 75 k-points, 5 steps): 54 s on 16 vCPUs (Intel Xeon)"}, {"method": "r²SCANh", "program": "our DFT code", "caution": "Some of these results are doubtful; see the notes after them.", "values": {"formation energy": -2.955}, "volume_above_measured_percent": 13.4, "vCPU_hours": 0.42, "longest_run": "Our DFT code, r²SCANh relaxation (6 atoms, 75 k-points, 5 steps): 55 s on 16 vCPUs (AMD EPYC)"}, {"method": "HSE06, corrected for spin–orbit coupling", "program": "our DFT code", "structure_from": "HSE06", "spin_orbit_shift_from": {"formation energy": "r²SCAN+SOC in our DFT code"}, "caution": "Some of these results are doubtful; see the notes after them.", "values": {"formation energy": -2.808}, "vCPU_hours": 0.2, "longest_run": "Our DFT code, HSE06+SOC single point (6 atoms, 32 k-points): 37 s on 16 vCPUs (AMD EPYC)"}]}, "without_a_value": [{"methods": ["revPBE+D3 in our DFT code"]}, {"methods": ["r²SCAN+D3 in our DFT code"]}, {"methods": ["AM05 in VASP"], "why": "It ran, and gave no value of this that we count. Its report says: Elemental O couldn't be calculated in AM05, so there is no formation energy."}, {"methods": ["r²SCAN in ABINIT"]}, {"methods": ["PBE+D3 in our DFT code"]}, {"methods": ["r²SCAN-L in VASP"], "why": "Our set-up doesn't run it."}, {"methods": ["OFR2 in VASP"], "why": "Our set-up doesn't run it."}], "notes_on_the_results": {"notes_on_several_methods": [{"methods": ["BLYP", "revPBE", "RPBE", "BEEF-vdW", "vdW-DF2", "LAK", "r²SCAN", "r²SCAN, corrected for spin–orbit coupling", "B3LYP", "HSE06", "PBE0", "r²SCAN0", "r²SCANh", "HSE06, corrected for spin–orbit coupling"], "note": "Its relaxation moved far from the starting structure, so its bonding may differ from the real crystal's."}]}}